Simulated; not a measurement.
{"series": "Ions by the loss of Cl from MCl(OEt), in the gas", "what_changes": "the central atom, M", "about": "These values are gathered from the members' own records, and the series may have further members that aren't given here. A pair of members is compared in the methods that have both. The methods disagree on it if two put it in opposite orders, each by more than any stated margin, and it's otherwise too close to tell if one is within that margin. Signs are counted likewise. A percentage is null where the mean size is within the margin. Agreement between methods doesn't show that they're right.", "quantities": [{"quantity": "the threshold at 0 K of dissociative attachment, with the electron on what is lost, in eV", "methods_and_checks": ["A threshold is the least energy that an electron has to bring for the parts at rest, with no barrier or resonance calculated, and a negative one means that the step gives out energy. Single points in PySCF, in a triple-zeta basis with diffuse functions (quadruple zeta for CCSD(T)), on ωB97X-D3(BJ) structures, with a shared spin–orbit shift and, unless the value is vertical, zero-point energy. A member may never have been made. Each ion has the lowest form that any start reached. Other isomers weren't searched for, and may lie lower. Thresholds of attachment aren't checked against measurements."], "members": [{"member": "e⁻ + MgCl(OEt) → Mg(OEt) + Cl⁻", "ωB97M-V": 1.29, "PBE0-D3(BJ)": 1.13, "r²SCAN-D4": 1.15, "B2GP-PLYP-D3(BJ)": 1.21, "CCSD(T)": 1.27}, {"member": "e⁻ + TiCl(OEt) → Ti(OEt) + Cl⁻", "note": "The methods disagree on the spin of Ti(OEt): the doublet is lower in ωB97M-V, by up to 0.07 eV. The relaxed Ti(OEt) is taken as the quartet in every method.", "ωB97M-V": 1.7, "PBE0-D3(BJ)": 1.7, "r²SCAN-D4": 1.73, "B2GP-PLYP-D3(BJ)": 1.88, "CCSD(T)": 1.93}, {"member": "e⁻ + ZrCl(OEt) → Zr(OEt) + Cl⁻", "note": "The singlet of ZrCl(OEt) lies too close to its triplet to be sure of its spin. In the reference determinant of B2GP-PLYP-D3(BJ), Zr(OEt) is a mixture of spins (⟨S²⟩ is 0.95, against 0.75 for a pure doublet), which makes B2GP-PLYP-D3(BJ) less sure.", "ωB97M-V": 1.5, "PBE0-D3(BJ)": 1.8, "r²SCAN-D4": 1.81, "B2GP-PLYP-D3(BJ)": 1.68, "CCSD(T)": 1.46}, {"member": "e⁻ + HfCl(OEt) → Hf(OEt) + Cl⁻", "ωB97M-V": 1.67, "PBE0-D3(BJ)": 1.62, "r²SCAN-D4": 1.71, "B2GP-PLYP-D3(BJ)": 1.79, "CCSD(T)": 1.72}, {"member": "e⁻ + TaCl(OEt) → Ta(OEt) + Cl⁻", "note": "The methods disagree on the spin of TaCl(OEt): the quartet is lower in PBE0-D3(BJ) and r²SCAN-D4, by up to 0.14 eV. The relaxed TaCl(OEt) is taken as the doublet in every method. In ωB97M-V, TaCl(OEt) is a mixture of spins (⟨S²⟩ is 0.96, against 0.75 for a pure doublet), and no energy is corrected for that. Its own record has more doubts.", "ωB97M-V": 1.84, "PBE0-D3(BJ)": 1.9, "r²SCAN-D4": 2.14, "B2GP-PLYP-D3(BJ)": 1.97, "CCSD(T)": 1.79}, {"member": "e⁻ + MoCl(OEt) → Mo(OEt) + Cl⁻", "ωB97M-V": 0.78, "PBE0-D3(BJ)": 0.78, "r²SCAN-D4": 0.75, "B2GP-PLYP-D3(BJ)": 0.88, "CCSD(T)": 0.82}, {"member": "e⁻ + ZnCl(OEt) → Zn(OEt) + Cl⁻", "ωB97M-V": 0.93, "PBE0-D3(BJ)": 0.9, "r²SCAN-D4": 0.87, "B2GP-PLYP-D3(BJ)": 0.91, "CCSD(T)": 1.02}, {"member": "e⁻ + BCl(OEt) → B(OEt) + Cl⁻", "ωB97M-V": -0.54, "PBE0-D3(BJ)": -0.1, "r²SCAN-D4": -0.03, "B2GP-PLYP-D3(BJ)": -0.33, "CCSD(T)": -0.48}, {"member": "e⁻ + AlCl(OEt) → Al(OEt) + Cl⁻", "ωB97M-V": -0.77, "PBE0-D3(BJ)": -0.44, "r²SCAN-D4": -0.29, "B2GP-PLYP-D3(BJ)": -0.52, "CCSD(T)": -0.58}, {"member": "e⁻ + GaCl(OEt) → Ga(OEt) + Cl⁻", "ωB97M-V": -1.48, "PBE0-D3(BJ)": -1.28, "r²SCAN-D4": -1.19, "B2GP-PLYP-D3(BJ)": -1.37, "CCSD(T)": -1.43}, {"member": "e⁻ + InCl(OEt) → In(OEt) + Cl⁻", "ωB97M-V": -1.54, "PBE0-D3(BJ)": -1.41, "r²SCAN-D4": -1.31, "B2GP-PLYP-D3(BJ)": -1.57, "CCSD(T)": -1.58}, {"member": "e⁻ + SiCl(OEt) → Si(OEt) + Cl⁻", "ωB97M-V": 1.17, "PBE0-D3(BJ)": 1.08, "r²SCAN-D4": 1.05, "B2GP-PLYP-D3(BJ)": 1.08, "CCSD(T)": 1.1}, {"member": "e⁻ + GeCl(OEt) → Ge(OEt) + Cl⁻", "ωB97M-V": 0.74, "PBE0-D3(BJ)": 0.77, "r²SCAN-D4": 0.76, "B2GP-PLYP-D3(BJ)": 0.77, "CCSD(T)": 0.75}, {"member": "e⁻ + SnCl(OEt) → Sn(OEt) + Cl⁻", "ωB97M-V": 0.6, "PBE0-D3(BJ)": 0.64, "r²SCAN-D4": 0.64, "B2GP-PLYP-D3(BJ)": 0.66, "CCSD(T)": 0.64}, {"member": "e⁻ + SeCl(OEt) → Se(OEt) + Cl⁻", "ωB97M-V": -0.94, "PBE0-D3(BJ)": -0.83, "r²SCAN-D4": -0.88, "B2GP-PLYP-D3(BJ)": -0.93, "CCSD(T)": -0.89}, {"member": "e⁻ + TeCl(OEt) → Te(OEt) + Cl⁻", "ωB97M-V": -0.85, "PBE0-D3(BJ)": -0.75, "r²SCAN-D4": -0.8, "B2GP-PLYP-D3(BJ)": -0.82, "CCSD(T)": -0.78}], "agreement": {"margin": 0.05, "all methods": {"on_each_member's_sign": {"agree": 15, "disagree": 0, "too_close_to_tell": 1}, "on_each_pair's_order": {"agree": 113, "disagree": 3, "too_close_to_tell": 4}}, "PBE0-D3(BJ) against ωB97M-V": {"on_each_member's_sign": {"agree": 16, "disagree": 0}, "on_each_pair's_order": {"agree": 115, "disagree": 2, "too_close_to_tell": 3}, "mean_difference": 0.0881, "mean_absolute_difference_as_percent_of_the_mean_size": 11.3, "mean_absolute_difference_in_changes_between_members_as_percent_of_their_mean_size": 13.3}, "r²SCAN-D4 against ωB97M-V": {"on_each_member's_sign": {"agree": 15, "disagree": 0, "too_close_to_tell": 1}, "on_each_pair's_order": {"agree": 116, "disagree": 2, "too_close_to_tell": 2}, "mean_difference": 0.126, "mean_absolute_difference_as_percent_of_the_mean_size": 14.8, "mean_absolute_difference_in_changes_between_members_as_percent_of_their_mean_size": 16.6}, "B2GP-PLYP-D3(BJ) against ωB97M-V": {"on_each_member's_sign": {"agree": 16, "disagree": 0}, "on_each_pair's_order": {"agree": 117, "disagree": 0, "too_close_to_tell": 3}, "mean_difference": 0.0744, "mean_absolute_difference_as_percent_of_the_mean_size": 8.9, "mean_absolute_difference_in_changes_between_members_as_percent_of_their_mean_size": 8.8}, "CCSD(T) against ωB97M-V": {"on_each_member's_sign": {"agree": 16, "disagree": 0}, "on_each_pair's_order": {"agree": 117, "disagree": 1, "too_close_to_tell": 2}, "mean_difference": 0.0413, "mean_absolute_difference_as_percent_of_the_mean_size": 6.0, "mean_absolute_difference_in_changes_between_members_as_percent_of_their_mean_size": 6.5}}}, {"quantity": "the threshold at 0 K of dissociative ionisation, in eV", "methods_and_checks": ["A threshold is the least energy that an electron has to bring for the parts at rest, with no barrier or resonance calculated, and a negative one means that the step gives out energy. Single points in PySCF, in a triple-zeta basis with diffuse functions (quadruple zeta for CCSD(T)), on ωB97X-D3(BJ) structures, with a shared spin–orbit shift and, unless the value is vertical, zero-point energy. A member may never have been made. Each ion has the lowest form that any start reached. Other isomers weren't searched for, and may lie lower. The check that follows covers only the members that are marked as within it. On 16 measured thresholds of dissociative ionisation (of halomethanes, three hydrides and three carbonyls), ωB97M-V is off by a mean of 0.25 eV (2.1%), which passes the limit of 3% that was set beforehand, as do its trends."], "members": [{"member": "e⁻ + MgCl(OEt) → Mg(OEt)⁺ + Cl + 2 e⁻", "ωB97M-V": 12.06, "PBE0-D3(BJ)": 12.02, "r²SCAN-D4": 12.06, "B2GP-PLYP-D3(BJ)": 12.03, "CCSD(T)": 12.08}, {"member": "e⁻ + TiCl(OEt) → Ti(OEt)⁺ + Cl + 2 e⁻", "ωB97M-V": 11.26, "PBE0-D3(BJ)": 11.24, "r²SCAN-D4": 11.26, "B2GP-PLYP-D3(BJ)": 11.29, "CCSD(T)": 11.37}, {"member": "e⁻ + ZrCl(OEt) → Zr(OEt)⁺ + Cl + 2 e⁻", "note": "The singlet of ZrCl(OEt) lies too close to its triplet to be sure of its spin.", "ωB97M-V": 11.03, "PBE0-D3(BJ)": 11.02, "r²SCAN-D4": 11.06, "B2GP-PLYP-D3(BJ)": 11.01, "CCSD(T)": 11.04}, {"member": "e⁻ + HfCl(OEt) → Hf(OEt)⁺ + Cl + 2 e⁻", "note": "In the reference determinant of CCSD(T), Hf(OEt)⁺ is a mixture of spins (⟨S²⟩ is 0.42, against 0.00 for a pure singlet), which makes CCSD(T) less sure.", "ωB97M-V": 11.27, "PBE0-D3(BJ)": 11.17, "r²SCAN-D4": 11.29, "B2GP-PLYP-D3(BJ)": 11.22, "CCSD(T)": 11.3}, {"member": "e⁻ + TaCl(OEt) → Ta(OEt)⁺ + Cl + 2 e⁻", "note": "The methods disagree on the spin of TaCl(OEt): the quartet is lower in PBE0-D3(BJ) and r²SCAN-D4, by up to 0.14 eV. The relaxed TaCl(OEt) is taken as the doublet in every method. In ωB97M-V, TaCl(OEt) is a mixture of spins (⟨S²⟩ is 0.96, against 0.75 for a pure doublet), and no energy is corrected for that. Its own record has more doubts.", "ωB97M-V": 11.98, "PBE0-D3(BJ)": 11.66, "r²SCAN-D4": 11.83, "B2GP-PLYP-D3(BJ)": 11.83, "CCSD(T)": 11.87}, {"member": "e⁻ + MoCl(OEt) → Mo(OEt)⁺ + Cl + 2 e⁻", "ωB97M-V": 11.37, "PBE0-D3(BJ)": 11.35, "r²SCAN-D4": 11.37, "B2GP-PLYP-D3(BJ)": 11.3, "CCSD(T)": 11.33}, {"member": "e⁻ + ZnCl(OEt) → Zn(OEt)⁺ + Cl + 2 e⁻", "note": "In ωB97M-V the form found of Zn(OEt)⁺ lies 0.81 eV above Zn and OEt⁺ (rearranged), so it's at best metastable, and a loose complex of those would be lower.", "ωB97M-V": 12.66, "PBE0-D3(BJ)": 12.58, "r²SCAN-D4": 12.68, "B2GP-PLYP-D3(BJ)": 12.59, "CCSD(T)": 12.64}, {"member": "e⁻ + BCl(OEt) → B(OEt)⁺ + Cl + 2 e⁻", "ωB97M-V": 11.88, "PBE0-D3(BJ)": 12.02, "r²SCAN-D4": 11.99, "B2GP-PLYP-D3(BJ)": 11.78, "CCSD(T)": 11.87}, {"member": "e⁻ + AlCl(OEt) → Al(OEt)⁺ + Cl + 2 e⁻", "ωB97M-V": 11.56, "PBE0-D3(BJ)": 11.64, "r²SCAN-D4": 11.67, "B2GP-PLYP-D3(BJ)": 11.51, "CCSD(T)": 11.59}, {"member": "e⁻ + GaCl(OEt) → Ga(OEt)⁺ + Cl + 2 e⁻", "ωB97M-V": 10.89, "PBE0-D3(BJ)": 10.95, "r²SCAN-D4": 11.17, "B2GP-PLYP-D3(BJ)": 11.11, "CCSD(T)": 11.12}, {"member": "e⁻ + InCl(OEt) → In(OEt)⁺ + Cl + 2 e⁻", "ωB97M-V": 10.22, "PBE0-D3(BJ)": 10.18, "r²SCAN-D4": 10.4, "B2GP-PLYP-D3(BJ)": 10.22, "CCSD(T)": 10.28}, {"member": "e⁻ + SiCl(OEt) → Si(OEt)⁺ + Cl + 2 e⁻", "ωB97M-V": 10.67, "PBE0-D3(BJ)": 10.83, "r²SCAN-D4": 10.87, "B2GP-PLYP-D3(BJ)": 10.62, "CCSD(T)": 10.71}, {"member": "e⁻ + GeCl(OEt) → Ge(OEt)⁺ + Cl + 2 e⁻", "ωB97M-V": 10.64, "PBE0-D3(BJ)": 10.72, "r²SCAN-D4": 10.78, "B2GP-PLYP-D3(BJ)": 10.58, "CCSD(T)": 10.64}, {"member": "e⁻ + SnCl(OEt) → Sn(OEt)⁺ + Cl + 2 e⁻", "ωB97M-V": 10.54, "PBE0-D3(BJ)": 10.54, "r²SCAN-D4": 10.61, "B2GP-PLYP-D3(BJ)": 10.44, "CCSD(T)": 10.52}, {"member": "e⁻ + SeCl(OEt) → Se(OEt)⁺ + Cl + 2 e⁻", "ωB97M-V": 11.2, "PBE0-D3(BJ)": 11.18, "r²SCAN-D4": 11.14, "B2GP-PLYP-D3(BJ)": 11.05, "CCSD(T)": 11.21}], "agreement": {"margin": 0.05, "all methods": {"on_each_member's_sign": {"agree": 15, "disagree": 0}, "on_each_pair's_order": {"agree": 94, "disagree": 3, "too_close_to_tell": 8}}, "PBE0-D3(BJ) against ωB97M-V": {"on_each_member's_sign": {"agree": 15, "disagree": 0}, "on_each_pair's_order": {"agree": 99, "disagree": 1, "too_close_to_tell": 5}, "mean_difference": -0.00867, "mean_absolute_difference_as_percent_of_the_mean_size": 0.7, "mean_absolute_difference_in_changes_between_members_as_percent_of_their_mean_size": 15.9}, "r²SCAN-D4 against ωB97M-V": {"on_each_member's_sign": {"agree": 15, "disagree": 0}, "on_each_pair's_order": {"agree": 100, "disagree": 2, "too_close_to_tell": 3}, "mean_difference": 0.0633, "mean_absolute_difference_as_percent_of_the_mean_size": 0.8, "mean_absolute_difference_in_changes_between_members_as_percent_of_their_mean_size": 16.3}, "B2GP-PLYP-D3(BJ) against ωB97M-V": {"on_each_member's_sign": {"agree": 15, "disagree": 0}, "on_each_pair's_order": {"agree": 98, "disagree": 2, "too_close_to_tell": 5}, "mean_difference": -0.0433, "mean_absolute_difference_as_percent_of_the_mean_size": 0.7, "mean_absolute_difference_in_changes_between_members_as_percent_of_their_mean_size": 11.5}, "CCSD(T) against ωB97M-V": {"on_each_member's_sign": {"agree": 15, "disagree": 0}, "on_each_pair's_order": {"agree": 99, "disagree": 1, "too_close_to_tell": 5}, "mean_difference": 0.0227, "mean_absolute_difference_as_percent_of_the_mean_size": 0.4, "mean_absolute_difference_in_changes_between_members_as_percent_of_their_mean_size": 10.1}}}, {"quantity": "the threshold at 0 K of dissociative attachment, with the electron on what remains, in eV", "methods_and_checks": ["A threshold is the least energy that an electron has to bring for the parts at rest, with no barrier or resonance calculated, and a negative one means that the step gives out energy. Single points in PySCF, in a triple-zeta basis with diffuse functions (quadruple zeta for CCSD(T)), on ωB97X-D3(BJ) structures, with a shared spin–orbit shift and, unless the value is vertical, zero-point energy. A member may never have been made. Each ion has the lowest form that any start reached. Other isomers weren't searched for, and may lie lower. Thresholds of attachment aren't checked against measurements."], "members": [{"member": "e⁻ + MgCl(OEt) → Mg(OEt)⁻ + Cl", "ωB97M-V": 3.6, "PBE0-D3(BJ)": 3.47, "r²SCAN-D4": 3.62, "B2GP-PLYP-D3(BJ)": 3.6, "CCSD(T)": 3.56}, {"member": "e⁻ + TiCl(OEt) → Ti(OEt)⁻ + Cl", "ωB97M-V": 4.5, "PBE0-D3(BJ)": 4.61, "r²SCAN-D4": 4.74, "B2GP-PLYP-D3(BJ)": 4.67, "CCSD(T)": 4.56}, {"member": "e⁻ + ZrCl(OEt) → Zr(OEt)⁻ + Cl", "note": "The singlet of ZrCl(OEt) lies too close to its triplet to be sure of its spin. In the reference determinant of B2GP-PLYP-D3(BJ), Zr(OEt)⁻ is a mixture of spins (⟨S²⟩ is 2.30, against 2.00 for a pure triplet), which makes B2GP-PLYP-D3(BJ) less sure.", "ωB97M-V": 4.75, "PBE0-D3(BJ)": 4.8, "r²SCAN-D4": 4.87, "B2GP-PLYP-D3(BJ)": 4.97, "CCSD(T)": 4.65}, {"member": "e⁻ + TaCl(OEt) → Ta(OEt)⁻ + Cl", "note": "The methods disagree on the spin of TaCl(OEt): the quartet is lower in PBE0-D3(BJ) and r²SCAN-D4, by up to 0.14 eV. The relaxed TaCl(OEt) is taken as the doublet in every method. In ωB97M-V, TaCl(OEt) is a mixture of spins (⟨S²⟩ is 0.96, against 0.75 for a pure doublet), and no energy is corrected for that.", "ωB97M-V": 5.14, "PBE0-D3(BJ)": 5.01, "r²SCAN-D4": 5.18, "B2GP-PLYP-D3(BJ)": 5.23, "CCSD(T)": 4.99}, {"member": "e⁻ + MoCl(OEt) → Mo(OEt)⁻ + Cl", "ωB97M-V": 3.61, "PBE0-D3(BJ)": 3.8, "r²SCAN-D4": 3.84, "B2GP-PLYP-D3(BJ)": 3.76, "CCSD(T)": 3.53}, {"member": "e⁻ + ZnCl(OEt) → Zn(OEt)⁻ + Cl", "ωB97M-V": 2.8, "PBE0-D3(BJ)": 2.8, "r²SCAN-D4": 2.84, "B2GP-PLYP-D3(BJ)": 2.77, "CCSD(T)": 2.84}, {"member": "e⁻ + BCl(OEt) → B(OEt)⁻ (as loosely held pieces) + Cl", "note": "B(OEt)⁻ has 1 stretched or broken C–O bond (3.29 Å). Without the long bond, its pieces are BO (Hirshfeld charge -0.92) and C2H5 (Hirshfeld charge -0.08). So this value isn't comparable with an intact ion's.", "ωB97M-V": 2.25, "PBE0-D3(BJ)": 2.58, "r²SCAN-D4": 2.49, "B2GP-PLYP-D3(BJ)": 2.29, "CCSD(T)": 2.21}, {"member": "e⁻ + InCl(OEt) → In(OEt)⁻ + Cl", "ωB97M-V": 1.9, "PBE0-D3(BJ)": 1.86, "r²SCAN-D4": 1.94, "B2GP-PLYP-D3(BJ)": 1.81, "CCSD(T)": 1.76}, {"member": "e⁻ + SiCl(OEt) → Si(OEt)⁻ + Cl", "ωB97M-V": 4.41, "PBE0-D3(BJ)": 4.05, "r²SCAN-D4": 4.01, "B2GP-PLYP-D3(BJ)": 4.23, "CCSD(T)": 4.18}, {"member": "e⁻ + GeCl(OEt) → Ge(OEt)⁻ + Cl", "ωB97M-V": 3.71, "PBE0-D3(BJ)": 3.55, "r²SCAN-D4": 3.52, "B2GP-PLYP-D3(BJ)": 3.67, "CCSD(T)": 3.6}, {"member": "e⁻ + SnCl(OEt) → Sn(OEt)⁻ + Cl", "ωB97M-V": 3.28, "PBE0-D3(BJ)": 3.15, "r²SCAN-D4": 3.13, "B2GP-PLYP-D3(BJ)": 3.27, "CCSD(T)": 3.19}, {"member": "e⁻ + SeCl(OEt) → Se(OEt)⁻ + Cl", "ωB97M-V": 0.83, "PBE0-D3(BJ)": 0.93, "r²SCAN-D4": 0.94, "B2GP-PLYP-D3(BJ)": 0.8, "CCSD(T)": 0.76}], "agreement": {"margin": 0.05, "all methods": {"on_each_member's_sign": {"agree": 12, "disagree": 0}, "on_each_pair's_order": {"agree": 63, "disagree": 2, "too_close_to_tell": 1}}, "PBE0-D3(BJ) against ωB97M-V": {"on_each_member's_sign": {"agree": 12, "disagree": 0}, "on_each_pair's_order": {"agree": 64, "disagree": 1, "too_close_to_tell": 1}, "mean_difference": -0.0142, "mean_absolute_difference_as_percent_of_the_mean_size": 4.2, "mean_absolute_difference_in_changes_between_members_as_percent_of_their_mean_size": 14.4}, "r²SCAN-D4 against ωB97M-V": {"on_each_member's_sign": {"agree": 12, "disagree": 0}, "on_each_pair's_order": {"agree": 63, "disagree": 2, "too_close_to_tell": 1}, "mean_difference": 0.0283, "mean_absolute_difference_as_percent_of_the_mean_size": 4.5, "mean_absolute_difference_in_changes_between_members_as_percent_of_their_mean_size": 14.5}, "B2GP-PLYP-D3(BJ) against ωB97M-V": {"on_each_member's_sign": {"agree": 12, "disagree": 0}, "on_each_pair's_order": {"agree": 64, "disagree": 1, "too_close_to_tell": 1}, "mean_difference": 0.0242, "mean_absolute_difference_as_percent_of_the_mean_size": 2.6, "mean_absolute_difference_in_changes_between_members_as_percent_of_their_mean_size": 9.1}, "CCSD(T) against ωB97M-V": {"on_each_member's_sign": {"agree": 12, "disagree": 0}, "on_each_pair's_order": {"agree": 64, "disagree": 0, "too_close_to_tell": 2}, "mean_difference": -0.0792, "mean_absolute_difference_as_percent_of_the_mean_size": 2.8, "mean_absolute_difference_in_changes_between_members_as_percent_of_their_mean_size": 6.2}}}]}